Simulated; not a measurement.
{"formula": "Ca2MnSnCl8", "space_group": "P2/m", "property": "orbital make-up of the electronic states", "method": {"name": "r²SCAN+U+rVV10 (U = 1.7 eV on Mn), with Löwdin's projections of the states", "program": "our DFT code", "known_error": "In our tests on eleven compounds of Cr to Ni, VASP's U, which acts on other orbitals than our DFT code's, gave the d states 1 to 9 points more of the valence edge, in one made the lowest empty state another band's, and moved the d states' centre up by up to 0.4 eV and the anion's p down by up to 0.6 in the five where those were compared, while another choice of orbitals often changes a share by 10 to 60% of itself."}, "notes": ["Our DFT code projects the states on free atoms' orbitals, made orthogonal by Löwdin's method, and our own script averages over energy, so counts and shares are approximate.", "A shell's centre is the mean energy of the middle 80% of its filled states, over all its element's atoms, and its marks are the means around their 10% and 90% points. Its count includes its share of the bonds, so a formally empty shell has one too.", "Energies are from the valence-band top, and states are counted down to −12 eV, or −17 for Sn 5s, Sn 5p and Cl 3p. A shell may have gaps between its marks, so its centre is a mean and needn't be a level. Weight in a distant band can pull a mark far out, and the centre too.", "The U lowers the filled states of the shell that it acts on and raises the empty ones, so these figures depend on its size.", "The shares of the highest filled and the lowest empty state are means over any states that are degenerate with them. Those within 0.3 eV can differ, since a flatter band nearby can outweigh that state.", "The rest of the states lies in shells that aren't named, such as most elements' outer s, or in no orbital, as between the atoms. Most metals' empty p shells aren't projected on, so their neighbours' counts and shares take in part of that weight.", "The empty d shell of Ca is projected on for the shares, and not for the counts.", "The d shell of Ca is wide enough to take in part of the neighbours' states, so its weight in the filled states can be too high.", "These states are calculated without spin–orbit coupling, which would split Sn 5p.", "The remaining notes are on the crystal's structure and ground state.", "In our tests on five chlorides and bromides, the gap in r²SCAN with a U was up to 1.5 eV too narrow.", "r²SCAN+U+rVV10 can choose the wrong magnetic order, or give one to a crystal that really has none."], "structure": {"cell": {"a": 6.098, "b": 8.199, "c": 6.391, "beta": 90.14}, "sites": [["Ca", "2i", 0, 0.2407, 0], ["Mn", "1g", 0.5, 0, 0.5], ["Sn", "1h", 0.5, 0.5, 0.5], ["Cl", "2m", 0.25, 0, 0.8277], ["Cl", "2n", 0.2351, 0.5, 0.8561], ["Cl", "4o", 0.2656, 0.2259, 0.3453]], "relaxed_in": "r²SCAN+U+rVV10 (U = 1.7 eV on Mn)", "starting_structure": "a calculated one from the Alexandria database"}, "values": {"filled_shells": {"Mn 3d": {"electrons_per_atom": 5.2, "centre_eV": -3.31, "lower_mark_eV": -4.5, "upper_mark_eV": -1.2}, "Sn 5s": {"electrons_per_atom": 2.0, "centre_eV": -4.47, "lower_mark_eV": -7.3, "upper_mark_eV": -0.2}, "Sn 5p": {"electrons_per_atom": 1.3, "centre_eV": null, "lower_mark_eV": null, "upper_mark_eV": -2.7}, "Cl 3p": {"electrons_per_atom": 5.7, "centre_eV": -2.7, "lower_mark_eV": -4.1, "upper_mark_eV": -1.5}}, "shares_within_0.3_eV_of_the_valence_band_top_percent": {"Cl 3p": 62, "Sn 5s": 33, "Ca 3d": 2, "Mn 3d": 1, "the rest": 2}, "shares_within_0.3_eV_of_the_conduction_band_bottom_percent": {"Sn 5p": 71, "Cl 3p": 12, "Ca 3d": 4, "Mn 3d": 3, "the rest": 11}, "shares_of_the_highest_filled_state_percent": {"Cl 3p": 65, "Sn 5s": 33, "Ca 3d": 1, "the rest": 1}, "shares_of_the_lowest_empty_state_percent": {"Sn 5p": 73, "Cl 3p": 12, "Ca 3d": 1, "the rest": 13}}, "ground_state": {"method": "r²SCAN+U+rVV10", "program": "our DFT code", "energy_above_hull_meV_per_atom": 36, "magnetic_order": "antiferromagnetic"}, "notes_on_the_results": {"notes": ["Part of Sn 5p lies far down, among the s bands, which pull its lower mark down to −15.0 eV, and can pull its centre too, which comes out at −5.36 eV, so neither is given as a value."]}, "run_times": {"this_property": ["Our DFT code, r²SCAN+U+rVV10 single point with density of states, 2 runs (24 atoms, 36 k-points, 324-point k-mesh for the density of states, spin-polarised): 2.1 to 2.9 min each on 16 vCPUs (Intel Xeon).", "Of these, the runs added for the analysis of the shells (methods run: r²SCAN+U+rVV10) used 47 vCPU-minutes.", "Of these, the runs added for the analysis of the band edges (methods run: r²SCAN+U+rVV10) used 33 vCPU-minutes.", "A calculation may also rest on runs that weren't added for it."]}}